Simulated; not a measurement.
{"property": "adsorption energy", "adsorbate": "SiH3(NiPr2)", "adsorbate_name": "(diisopropylamino)silane", "adsorbate_formula": "C6H17NSi", "surface": "a free monolayer of WSe₂", "series": ["Adsorption of the monoaminosilanes on a free monolayer of WSe₂, changing the amino group", "Adsorption of SiH3(NiPr2) on layered materials, changing the material"], "definition": "The energy of the slab with one adsorbate, less those of the relaxed clean slab and the free adsorbate, so that a negative one means binding. It has no zero-point, thermal or spin–orbit term.", "method": "Plane-wave PAW DFT, with a dipole correction and Gaussian smearing of 0.01 eV, extrapolated to none. r²SCAN+rVV10 relaxed the slabs at a cutoff of 570 eV with a shifted 2×2 mesh. rev-vdW-DF2, RPBE-D3, HSE06-D3 and ωB97M-V are self-consistent single points on those structures, at 510 eV (570 for ωB97M-V). D3 is the dftd3 library's, with zero damping for RPBE and Becke–Johnson damping for HSE06. The free adsorbate is in a box, at Γ, relaxed from a conformer that the learned potential OrbMol chose. The DFT code's cutoffs are the middle of a smooth edge, and its single points have its search for lower electronic states. The slab's runs have no spin, and that with the adsorbate was tested for a magnetic state.", "slab": "The sheet has the bulk crystal's lattice, and one atom is held so that it can't drift. Its cell has 32 Se and 16 W, and one adsorbate on one side, which is 0.66 per nm².", "search": "The learned potential PET-MAD with D3 and another learned potential proposed poses from 240 starts and 48 further moves. DFT took a few steps in 10 trials, and went on to relax 4. The search was for the whole molecule, and didn't look for its reactions, whose products may lie much lower. Starts were put in contact, so a barrier may lie between the gas and a structure here.", "known_errors": "Against 9 measured energies of hydrocarbons, N₂ and CO on graphite or graphene, r²SCAN+rVV10 passed our check. It missed them by 0.01 eV on average (3% of their mean), and changes between like cases by 0.02 eV (7%). The other methods' errors in the energies were 6% in rev-vdW-DF2 and 6% in RPBE-D3. None of those adsorbates had Si, so this case counts as unchecked. In 76 adsorptions of molecules on silicon and, less often, its oxide and nitride, mostly weak ones, the mean differences from our values corrected to CCSD(T) were 8% (0.05 eV) for r²SCAN+rVV10, 10% for rev-vdW-DF2, 12% for ωB97M-V, 15% for RPBE-D3 and 17% for HSE06-D3. In 70 random cases, two searches that were at least as thorough as this one differed by over 0.05 eV in five (by up to 1.2 eV, or about 50%), and in a sixth only one of them found a minimum with the molecule whole. So a lower structure is missed in a few per cent or more. In 25 cases, 1.3 to 2 times the area moved the energy by 0.02 eV on average (1%), and 0.19 at most. In 27 cases on nine crystalline faces, a slab half as thick again moved it by 0.01 eV on average (1%) and 0.08 at most, but on rutile TiO₂(110) the thickness moved it by up to 0.3 eV (12%).", "adsorption_energy_eV": {"r²SCAN+rVV10": -0.53, "rev-vdW-DF2": -0.49, "RPBE-D3": -0.63, "HSE06-D3": -0.79, "ωB97M-V": -0.66}, "agreement": "The 5 functionals agree on the sign. They span 0.30 eV, or 57% of r²SCAN+rVV10's value.", "log10_of_the_desorption_rate_per_s": {"about": "Only an estimate, which takes the binding energy for the barrier. Its prefactor of 1e16 per second is assumed, and could be off by two or three powers of ten. Each 0.1 eV of error in the energy is about another, and r²SCAN+rVV10 mostly binds too strongly, so the true rate is probably higher, and may lie outside the range. A reaction may come first.", "150 °C": {"r²SCAN+rVV10": 10, "range_over_the_functionals": [7, 10]}, "300 °C": {"r²SCAN+rVV10": 11, "range_over_the_functionals": [9, 12]}}, "in_r²SCAN+rVV10": {"geometry": {"about": "A bond here is a distance within 0.4 Å of the sum of two covalent radii, or 0.3 Å with H.", "binding": "No atom of it is within bonding distance of the surface, and it has no ordinary hydrogen bond.", "pair_that_comes_nearest_to_a_bond_ang": {"adsorbate H to surface Se": 3.07}, "height_of_its_lowest_C_over_the_outermost_Se_ang": 3.48, "largest_move_in_the_slab_but_for_H_ang": {"Se": 0.01}, "shortest_distance_to_its_periodic_images_ang": 7.3}, "parts_of_the_energy_eV": {"straining_the_slab": 0.0, "straining_the_adsorbate": 0.0, "joining_the_two_in_those_shapes": -0.53}, "rVV10's_term_within_the_whole_eV": -0.42, "bader_charges_e": {"net_on_the_adsorbate's_atoms": -0.02}, "dipole_of_the_free_adsorbate_debye": 1.41, "shift_of_the_vacuum_level_on_adsorption_eV": 0.23, "structure": {"about": "In Å, from the slab's nearest atom, with z along the outward normal.", "cell_ang": [[13.2, 0.0, 0.0], [-6.6, 11.431, 0.0], [0.0, 0.0, 24.0]], "adsorbate": ["Si 0.41 2.91 6.23", "H 1.87 2.94 6.55", "H -0.07 1.54 6.53", "H -0.25 3.89 7.14", "C -1.29 5.12 3.49", "C -0.02 4.76 4.25", "C 1.24 5.18 3.49", "N 0.00 3.34 4.62", "C 0.01 2.36 3.52", "C 1.29 1.52 3.51", "C -1.24 1.48 3.54", "H -1.37 4.56 2.56", "H -2.17 4.89 4.09", "H -1.31 6.18 3.24", "H -0.03 5.32 5.19", "H 1.34 4.62 2.55", "H 2.14 4.99 4.09", "H 1.21 6.24 3.23", "H 0.00 2.93 2.59", "H 1.36 0.90 4.42", "H 2.18 2.15 3.45", "H 1.30 0.83 2.66", "H -2.14 2.10 3.49", "H -1.24 0.79 2.70", "H -1.28 0.89 4.46"], "nearest_atoms_of_the_slab": ["Se 0.00 0.00 0.00", "Se -1.65 2.86 0.00", "Se 1.65 2.86 0.00", "Se 0.00 5.72 -0.01", "Se 3.30 5.72 0.00", "Se -3.30 5.72 0.00", "Se 3.30 0.00 0.01", "Se -3.30 0.00 0.01", "Se 1.65 8.57 0.00", "Se -1.65 8.57 0.00"]}}, "orbital_levels_from_the_vacuum_eV": {"about": "A thin slab's edges differ from a thick crystal's, and may be those of either face. An empty level within 1.2 eV of the vacuum is left out.", "r²SCAN+rVV10": {"clean_slab_over_the_whole_zone": {"highest_filled": -5.35, "lowest_empty": -3.65}, "free_adsorbate": {"highest_filled": -5.15}, "clean_slab_on_the_mesh": {"highest_filled": -5.4, "lowest_empty": -3.58}, "with_the_adsorbate_on_the_mesh": {"highest_filled": -5.35, "lowest_empty": -3.8, "shares_of_those_on_the_adsorbate": [1.0, 0.0]}}, "HSE06": {"clean_slab_over_the_whole_zone": {"highest_filled": -5.48, "lowest_empty": -3.44}, "free_adsorbate": {"highest_filled": -5.83}, "clean_slab_on_the_mesh": {"highest_filled": -5.54, "lowest_empty": -3.36}, "with_the_adsorbate_on_the_mesh": {"highest_filled": -5.78, "lowest_empty": -3.6, "shares_of_those_on_the_adsorbate": [0.0, 0.0]}}}, "runs_below": "They are those on the slab with its adsorbate, and any that ran out of memory. The references' had like inputs, and are left out with their warnings. The first steps were stopped after six on purpose, which the DFT code can call a failure.", "run_times": ["relaxations with a learned potential, and not DFT (73 atoms): 37 s on one shared H100.", "search for poses with the learned potential PET-MAD-S 1.6.0 and D3 (73 atoms): 631 s on 16 vCPUs (AMD EPYC).", "r²SCAN+rVV10 first steps from several poses in the DFT code, 3 runs (73 atoms): 623 to 996 s each on 8 vCPUs (AMD EPYC, Intel Xeon).", "r²SCAN+rVV10 relaxation, 3 runs (73 atoms): 74 to 244 s each on 8 vCPUs (AMD EPYC, Intel Xeon).", "r²SCAN+rVV10 single point, 2 runs (73 atoms): 539 to 591 s each on 16 vCPUs (AMD EPYC).", "rev-vdW-DF2 and RPBE single points (73 atoms): 137 s on 8 vCPUs (AMD EPYC).", "run in the DFT code that needed more memory, 2 runs: 984 to 2,718 s each on 8 vCPUs (Intel Xeon).", "HSE06 single point (73 atoms): 1,073 s on 16 vCPUs (Intel Xeon).", "ωB97M-V single point (73 atoms): 4,446 s on 16 vCPUs (Intel Xeon)."]}